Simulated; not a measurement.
{"material": "amorphous SiO₂/largely crystalline HfO₂ with an oxide layer of In", "family": "dipole layers between amorphous silica and largely crystalline hafnia", "design": {"dopant": "In", "codopant": null, "share": 50}, "added_cations_1e14_per_cm2": {"In": 7.26}, "method": "Learned potentials made this structure. NEP89 quenched the two films, and PET-MAD relaxed them, and then, with every mass set to 25 u, melted the middle of the stack at 5000 K, held it at 3200 K for 4.5 ps, cooled it to 1400 K in 9 ps and then to 100 K, and relaxed it. r²SCAN at 500 eV (PAW, Γ point, dipole correction) then relaxed it for up to 12 steps, towards 0.12 eV/Å. Atoms tagged 0 stayed where the potentials put them, and those tagged 2 moved as one body. The undoped stacks' and crystalline oxides' values were calculated beforehand in the DFT code, with the same PAW files. A threshold shift is the vacuum step of a blank, which is the same stack with a layer of HfO₂, less this stack's.", "check_against_measurements": "This method missed its check: for six elements, differences between mean shifts were 0.32 V off, where 0.25 was allowed and predicting no change gives 0.44. That supports a large change's direction, and not its size. The other quantities are unchecked. No measured shift was compared for In.", "limits": "There is no silicon channel, gate metal or fixed charge, and the layer was put at the interface by hand. The potentials have no explicit long-range electrostatics. PET-MAD's energies favour large dipoles more than r²SCAN's do, so it probably exaggerates differences between layers. The slab's free faces can set its gap. The melt's height is fixed by an assumed volume for each oxide, which the added thickness mostly repeats.", "note": "This is one small glass. Its step scatters from glass to glass by 0.6 to 1.2 V, depending on the layer, so only the mean of many is a prediction. A state's shares are as the DFT code divides it among the atoms, and another division would give other shares.", "zero_of_the_shifts": "The blank only adds HfO₂ to HfO₂, which should shift nothing, yet its vacuum step lies 0.26 ± 0.05 V from that of the stack with no layer, for an unknown cause. So the zero of these shifts is unsure by about that much, and those from the blank were mostly more negative than the measured ones. This layer's mean shift is negative from the blank and positive from the stack with no layer, so the calculation doesn't show which way it moves a threshold.", "threshold_shift_of_all_cells_V": {"mean": -0.026, "standard_error": 0.066, "cells": 124, "mean_from_the_stack_with_no_layer": 0.25}, "r2SCAN": {"vacuum_step_hafnia_less_silica_eV": -1.669, "slab_gap_eV": 3.015, "highest_filled_state_shares": {"O": 0.94, "Si": 0.02, "Hf": 0.02, "In": 0.02}, "lowest_empty_state_shares": {"O": 0.53, "Si": 0.04, "Hf": 0.05, "In": 0.39}, "threshold_shift_V": -0.012, "largest_force_left_eV_per_angstrom": 0.153, "dopants": {"In": {"effective_coordination_number": 4.85, "oxygen_bond_angstrom": 2.123, "share_of_its_oxygens_on_Si": 0.39, "share_of_its_oxygens_on_Hf": 0.68}}, "Si_O_Si_bridges": 41, "oxygens_on_one_Si": 15, "O_O_bonds": 0}, "structure_from_the_learned_potentials": {"cell_angstrom": [10.5, 10.5, 29.0], "elements": "O O Si O O Si O Si Si O O O Si O O O O O O O O O O Si O O O O O Si Si O Si Si O O O O Si O O O O Si Si O Si Si Si O O Si Si O Si O O O Si O O O Si O Si O O Si O O O Si O O Hf O O O Hf O Hf O O O O O O Hf O O Hf O O O O O Hf O Hf O Hf O Hf O Hf Hf O Hf Hf Hf O Hf O O Hf O O Hf O Hf O Hf O O O O O O O O Hf Hf O Hf O O O O Hf O Hf O O O In O In O O O In O O O In O O In In O O O In In", "tags": "10111001000001111011110001100110010111100010001010000010110100100001101012122121121112211211112112221122221222212121212211221221111211122221121211111111111111111111", "positions_angstrom": [[6.787, 7.176, 11.4], [4.267, 9.809, 8.802], [1.66, 10.044, 11.944], [9.394, 5.099, 13.692], [0.089, 10.314, 11.936], [1.011, 0.326, 6.755], [6.202, 9.382, 6.881], [9.28, 9.538, 12.539], [4.406, 6.244, 7.223], [1.91, 1.123, 5.653], [3.037, 5.492, 7.614], [6.726, 3.792, 5.194], [10.164, 8.204, 6.642], [2.749, 8.119, 9.746], [9.701, 8.131, 13.109], [4.985, 0.5, 13.733], [8.832, 3.729, 11.38], [7.624, 4.59, 7.612], [2.939, 5.867, 11.383], [6.279, 8.408, 13.739], [3.584, 2.741, 13.68], [2.308, 0.046, 10.543], [8.337, 10.475, 7.872], [10.288, 6.881, 9.183], [7.386, 8.302, 8.92], [1.985, 4.031, 9.427], [8.226, 9.36, 11.278], [5.408, 3.419, 7.475], [9.9, 5.67, 8.177], [3.478, 1.184, 13.987], [5.725, 7.338, 12.644], [10.489, 1.35, 7.46], [3.357, 1.663, 6.18], [1.672, 5.064, 10.638], [8.288, 2.269, 6.54], [1.018, 6.39, 10.034], [4.411, 7.953, 11.882], [10.464, 0.604, 16.329], [7.831, 7.997, 10.474], [9.252, 4.658, 5.69], [2.946, 2.609, 7.461], [0.332, 9.541, 6.029], [1.439, 8.149, 15.64], [2.288, 4.052, 7.789], [7.985, 3.82, 6.222], [8.599, 2.178, 9.176], [7.821, 2.844, 10.465], [4.647, 9.438, 7.261], [2.732, 9.685, 9.255], [0.233, 6.815, 6.007], [1.908, 10.267, 7.979], [6.268, 4.406, 8.465], [8.918, 1.454, 7.778], [4.84, 5.424, 5.858], [6.76, 2.2, 16.464], [10.433, 8.205, 8.256], [1.928, 8.429, 12.154], [6.634, 3.845, 9.907], [7.622, 9.087, 7.535], [9.139, 7.067, 10.29], [4.16, 0.255, 6.408], [5.475, 5.844, 8.432], [9.906, 3.979, 12.589], [4.175, 7.852, 7.014], [10.364, 5.351, 6.645], [8.543, 8.26, 6.482], [1.026, 4.237, 6.788], [2.991, 7.552, 11.262], [5.693, 0.879, 16.394], [4.233, 2.712, 5.264], [8.619, 0.038, 13.647], [5.255, 3.833, 5.879], [2.022, 5.931, 14.293], [6.802, 0.674, 23.746], [6.923, 2.418, 19.666], [6.805, 4.174, 23.756], [1.551, 0.672, 23.747], [8.373, 5.804, 18.057], [2.847, 9.415, 23.378], [0.526, 4.278, 20.141], [9.792, 4.235, 18.346], [9.572, 2.422, 21.987], [5.666, 0.635, 20.063], [0.247, 2.408, 18.321], [7.848, 1.877, 17.679], [9.244, 7.674, 23.799], [6.85, 5.921, 21.794], [7.029, 5.848, 19.679], [5.759, 4.186, 20.14], [6.847, 9.424, 21.789], [1.798, 6.039, 19.618], [2.995, 1.017, 19.415], [3.136, 9.634, 17.772], [4.373, 7.948, 16.014], [6.851, 2.431, 21.792], [3.864, 4.834, 15.914], [9.652, 0.554, 18.418], [1.599, 5.918, 21.794], [2.849, 2.418, 23.38], [6.803, 7.675, 23.748], [7.17, 9.346, 19.681], [5.689, 5.995, 18.144], [8.098, 9.421, 23.373], [4.319, 9.417, 21.987], [0.185, 0.672, 22.273], [8.1, 2.42, 23.377], [8.256, 7.577, 19.8], [8.099, 5.921, 23.379], [2.848, 5.916, 23.382], [0.184, 7.671, 22.273], [3.992, 7.668, 23.804], [4.623, 0.564, 18.286], [3.997, 4.166, 23.806], [6.454, 3.86, 16.447], [5.433, 7.668, 22.276], [0.364, 7.517, 20.025], [4.322, 5.919, 21.994], [1.637, 9.938, 16.397], [1.551, 7.668, 23.749], [0.188, 4.172, 22.277], [0.473, 5.892, 18.057], [9.593, 7.561, 18.249], [9.244, 0.669, 23.798], [9.57, 9.422, 21.981], [3.067, 6.235, 17.9], [3.992, 0.663, 23.8], [1.602, 2.428, 21.793], [5.784, 9.38, 18.163], [5.81, 7.649, 20.186], [0.437, 0.635, 20.11], [4.536, 4.432, 17.764], [5.438, 4.171, 22.281], [10.255, 2.607, 13.34], [1.703, 2.497, 19.718], [7.505, 2.053, 14.988], [4.324, 2.421, 21.993], [1.597, 9.419, 21.79], [9.247, 4.169, 23.8], [5.433, 0.669, 22.274], [2.981, 7.726, 19.933], [2.891, 6.693, 15.957], [1.554, 4.171, 23.755], [9.521, 3.755, 16.377], [9.572, 5.921, 21.99], [9.62, 2.0, 15.111], [5.321, 5.918, 13.341], [8.139, 5.21, 15.826], [8.522, 9.36, 18.075], [5.311, 2.514, 18.206], [9.27, 6.951, 16.014], [5.391, 9.519, 15.213], [8.215, 0.701, 19.885], [2.381, 0.414, 13.081], [3.029, 0.648, 15.485], [3.696, 4.74, 13.708], [8.268, 3.932, 19.67], [0.516, 9.371, 18.083], [4.487, 7.773, 18.481], [6.934, 1.063, 13.162], [2.929, 3.992, 19.054], [0.807, 4.439, 11.836], [7.034, 1.756, 11.328], [1.888, 9.489, 19.713], [0.032, 6.818, 14.327]]}, "structure_after_r2SCAN": {"cell_angstrom": [10.5, 10.5, 29.0], "elements": "O O Si O O Si O Si Si O O O Si O O O O O O O O O O Si O O O O O Si Si O Si Si O O O O Si O O O O Si Si O Si Si Si O O Si Si O Si O O O Si O O O Si O Si O O Si O O O Si O O Hf O O O Hf O Hf O O O O O O Hf O O Hf O O O O O Hf O Hf O Hf O Hf O Hf Hf O Hf Hf Hf O Hf O O Hf O O Hf O Hf O Hf O O O O O O O O Hf Hf O Hf O O O O Hf O Hf O O O In O In O O O In O O O In O O In In O O O In In", "tags": "10111001000001111011110001100110010111100010001010000010110100100001101012122121121112211211112112221122221222212121212211221221111211122221121211111111111111111111", "positions_angstrom": [[6.743, 6.978, 11.158], [4.267, 9.809, 8.802], [1.657, 9.832, 12.026], [9.405, 4.998, 13.476], [0.095, 10.167, 12.006], [1.011, 0.326, 6.755], [6.202, 9.382, 6.881], [9.23, 9.4, 12.518], [4.406, 6.244, 7.223], [1.91, 1.123, 5.653], [3.037, 5.492, 7.614], [6.726, 3.792, 5.194], [10.164, 8.204, 6.642], [2.847, 8.091, 9.744], [9.638, 7.977, 13.024], [5.018, -0.026, 13.554], [8.738, 3.676, 11.309], [7.624, 4.59, 7.612], [3.003, 5.754, 11.228], [6.605, 7.879, 13.598], [3.815, 2.312, 13.36], [2.335, -0.07, 10.662], [8.337, 10.475, 7.872], [10.288, 6.881, 9.183], [7.386, 8.302, 8.92], [1.967, 3.968, 9.389], [8.155, 9.273, 11.279], [5.408, 3.419, 7.475], [9.9, 5.67, 8.177], [3.668, 0.836, 13.948], [5.808, 6.993, 12.497], [10.489, 1.35, 7.46], [3.357, 1.663, 6.18], [1.677, 5.053, 10.536], [8.288, 2.269, 6.54], [1.078, 6.409, 9.948], [4.441, 7.766, 11.98], [10.616, 0.349, 15.826], [7.816, 7.922, 10.432], [9.252, 4.658, 5.69], [2.946, 2.609, 7.461], [0.332, 9.541, 6.029], [1.634, 7.902, 15.161], [2.288, 4.052, 7.789], [7.985, 3.82, 6.222], [8.599, 2.178, 9.176], [7.74, 2.782, 10.417], [4.647, 9.438, 7.261], [2.738, 9.667, 9.276], [0.233, 6.815, 6.007], [1.908, 10.267, 7.979], [6.268, 4.406, 8.465], [8.918, 1.454, 7.778], [4.84, 5.424, 5.858], [6.838, 2.096, 16.106], [10.433, 8.205, 8.256], [1.914, 8.209, 12.116], [6.562, 3.8, 9.897], [7.622, 9.087, 7.535], [9.176, 7.06, 10.306], [4.16, 0.255, 6.408], [5.475, 5.844, 8.432], [9.909, 3.862, 12.402], [4.175, 7.852, 7.014], [10.364, 5.351, 6.645], [8.543, 8.26, 6.482], [1.026, 4.237, 6.788], [3.064, 7.431, 11.224], [6.056, 0.589, 15.886], [4.233, 2.712, 5.264], [8.528, -0.093, 13.605], [5.255, 3.833, 5.879], [2.112, 5.58, 13.919], [6.964, 0.4, 23.188], [7.104, 2.139, 19.123], [6.967, 3.899, 23.198], [1.713, 0.398, 23.189], [8.54, 5.543, 17.577], [3.009, 9.14, 22.82], [0.675, 4.004, 19.608], [9.936, 3.98, 17.836], [9.734, 2.147, 21.429], [5.797, 0.339, 19.4], [0.401, 2.147, 17.794], [8.062, 1.704, 17.19], [9.406, 7.399, 23.241], [7.012, 5.646, 21.236], [7.204, 5.604, 19.134], [5.873, 3.897, 19.522], [7.009, 9.149, 21.231], [1.948, 5.75, 19.1], [3.152, 0.8, 18.748], [3.26, 9.241, 17.312], [4.519, 7.62, 15.536], [7.013, 2.156, 21.234], [3.988, 4.511, 15.504], [9.821, 0.31, 17.9], [1.761, 5.644, 21.236], [3.011, 2.143, 22.822], [6.965, 7.4, 23.19], [7.297, 9.114, 19.096], [5.848, 5.818, 17.654], [8.26, 9.146, 22.815], [4.481, 9.142, 21.429], [0.347, 0.397, 21.715], [8.262, 2.145, 22.819], [8.384, 7.35, 19.243], [8.261, 5.646, 22.822], [3.01, 5.641, 22.824], [0.346, 7.396, 21.716], [4.154, 7.393, 23.246], [4.71, 0.284, 17.577], [4.159, 3.892, 23.248], [6.631, 3.791, 16.134], [5.595, 7.394, 21.719], [0.53, 7.272, 19.487], [4.484, 5.644, 21.436], [1.788, 9.711, 15.883], [1.713, 7.393, 23.192], [0.35, 3.897, 21.719], [0.642, 5.623, 17.526], [9.743, 7.326, 17.698], [9.406, 0.394, 23.24], [9.732, 9.148, 21.423], [3.24, 5.951, 17.444], [4.154, 0.388, 23.242], [1.764, 2.153, 21.235], [5.942, 9.084, 17.444], [5.954, 7.457, 19.641], [0.614, 0.35, 19.568], [4.731, 4.209, 17.346], [5.6, 3.896, 21.723], [10.366, 2.482, 13.049], [1.866, 2.232, 19.166], [7.509, 2.151, 14.558], [4.486, 2.146, 21.435], [1.759, 9.144, 21.232], [9.409, 3.894, 23.242], [5.595, 0.394, 21.716], [3.134, 7.411, 19.487], [3.038, 6.404, 15.521], [1.716, 3.896, 23.197], [9.65, 3.547, 15.897], [9.734, 5.646, 21.432], [9.6, 1.738, 14.726], [5.427, 5.506, 13.02], [8.26, 5.03, 15.36], [8.663, 9.142, 17.534], [5.545, 2.23, 17.504], [9.428, 6.798, 15.663], [5.943, 9.062, 15.086], [8.373, 0.443, 19.372], [2.344, -0.018, 13.386], [3.346, 0.63, 15.558], [3.786, 4.348, 13.384], [8.408, 3.675, 19.184], [0.669, 9.122, 17.527], [4.602, 7.526, 17.992], [6.799, 0.91, 13.011], [3.1, 3.735, 18.597], [0.75, 4.447, 11.671], [6.969, 1.638, 11.204], [2.033, 9.162, 19.173], [0.216, 6.636, 13.99]]}, "run_times": ["melt and quench of 2 cells with the learned potential PET-MAD, 64 runs (164 atoms): 2,241 to 4,167 s each on 4 vCPUs (AMD EPYC, Intel Xeon).", "r²SCAN relaxation, 127 runs (164 atoms): 98 to 1,196 s each on 16 vCPUs (AMD EPYC, Intel Xeon).", "HSE06 single point, 4 runs (164 atoms): 420 to 508 s each on 16 vCPUs (AMD EPYC)."]}